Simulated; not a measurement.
{"material": "amorphous SiO₂/largely crystalline HfO₂ with an oxide layer of 75% Mg and 25% Ba", "family": "dipole layers between amorphous silica and largely crystalline hafnia", "design": {"dopant": "Mg", "codopant": "Ba", "share": 25}, "added_cations_1e14_per_cm2": {"Ba": 1.81, "Mg": 5.44}, "method": "Learned potentials made this structure. NEP89 quenched the two films, and PET-MAD relaxed them, and then, with every mass set to 25 u, melted the middle of the stack at 5000 K, held it at 3200 K for 4.5 ps, cooled it to 1400 K in 9 ps and then to 100 K, and relaxed it. r²SCAN at 500 eV (PAW, Γ point, dipole correction) then relaxed it for up to 12 steps, towards 0.12 eV/Å. Atoms tagged 0 stayed where the potentials put them, and those tagged 2 moved as one body. The undoped stacks' and crystalline oxides' values were calculated beforehand in the DFT code, with the same PAW files. A threshold shift is the vacuum step of a blank, which is the same stack with a layer of HfO₂, less this stack's.", "check_against_measurements": "This method missed its check: for six elements, differences between mean shifts were 0.32 V off, where 0.25 was allowed and predicting no change gives 0.44. That supports a large change's direction, and not its size. The other quantities are unchecked. No measured shift was compared for Ba.", "limits": "There is no silicon channel, gate metal or fixed charge, and the layer was put at the interface by hand. The potentials have no explicit long-range electrostatics. PET-MAD's energies favour large dipoles more than r²SCAN's do, so it probably exaggerates differences between layers. The slab's free faces can set its gap. The melt's height is fixed by an assumed volume for each oxide, which the added thickness mostly repeats.", "note": "This is one small glass. Its step scatters from glass to glass by 0.6 to 1.2 V, depending on the layer, so only the mean of many is a prediction. A state's shares are as the DFT code divides it among the atoms, and another division would give other shares.", "zero_of_the_shifts": "The blank only adds HfO₂ to HfO₂, which should shift nothing, yet its vacuum step lies 0.26 ± 0.05 V from that of the stack with no layer, for an unknown cause. So the zero of these shifts is unsure by about that much, and those from the blank were mostly more negative than the measured ones.", "threshold_shift_of_all_cells_V": {"mean": -0.705, "standard_error": 0.079, "cells": 128, "mean_from_the_stack_with_no_layer": -0.441}, "r2SCAN": {"vacuum_step_hafnia_less_silica_eV": -0.061, "slab_gap_eV": 3.876, "highest_filled_state_shares": {"O": 0.94, "Si": 0.0, "Hf": 0.04, "Mg": 0.01, "Ba": 0.01}, "lowest_empty_state_shares": {"O": 0.67, "Si": 0.27, "Hf": 0.02, "Mg": 0.04, "Ba": 0.01}, "threshold_shift_V": -0.914, "largest_force_left_eV_per_angstrom": 0.28, "dopants": {"Ba": {"effective_coordination_number": 7.12, "oxygen_bond_angstrom": 2.789, "share_of_its_oxygens_on_Si": 0.6, "share_of_its_oxygens_on_Hf": 0.6}, "Mg": {"effective_coordination_number": 4.13, "oxygen_bond_angstrom": 2.017, "share_of_its_oxygens_on_Si": 0.58, "share_of_its_oxygens_on_Hf": 0.68}}, "Si_O_Si_bridges": 41, "oxygens_on_one_Si": 14, "O_O_bonds": 0}, "structure_from_the_learned_potentials": {"cell_angstrom": [10.5, 10.5, 29.0], "elements": "O O O O O O Si O Si Si Si O O O O O Si Si Si O O O O O O Si Si Si O O O Si O O O O Si O O O O Si O O O O Si Si O O Si Si O O Si O O O O O Si Si Si Si O O O Si O O O Si O O Hf O O Hf O Hf O O O Hf O Hf O O O O Hf O Hf Hf Hf Hf O O O O O O Hf O O O Hf O Hf O O O O Hf O O Hf Hf O O O Hf O O Hf O Hf O O O Hf Hf O O O Hf Hf O O O O Hf O O O Mg O O O Ba Ba O O Mg Mg Mg Mg O O Mg", "tags": "1011100110110100010100100110001000010111100100001000111100111110010101012111221222212211122121112112112221111211222212122112211221112212211122211111111111111111", "positions_angstrom": [[8.755, 1.889, 12.486], [5.072, 6.774, 6.721], [3.157, 5.167, 11.16], [8.275, 4.476, 12.115], [1.6, 8.21, 12.042], [7.881, 7.636, 6.384], [1.552, 8.604, 6.726], [6.201, 8.481, 11.017], [3.86, 6.064, 10.002], [4.148, 9.952, 6.559], [7.167, 9.694, 11.521], [5.457, 6.117, 10.252], [2.979, 3.093, 6.628], [2.267, 1.276, 14.458], [3.766, 5.393, 8.451], [9.77, 1.144, 8.816], [4.413, 2.364, 6.86], [3.887, 9.111, 16.499], [8.202, 1.289, 9.22], [7.997, 2.635, 10.116], [1.189, 4.68, 8.21], [5.832, 3.13, 6.552], [3.3, 7.642, 10.143], [2.469, 7.542, 7.591], [9.342, 5.638, 5.663], [0.803, 7.157, 13.046], [1.542, 2.714, 14.281], [9.357, 4.074, 6.109], [6.7, 7.83, 8.575], [0.802, 9.751, 7.59], [0.967, 6.834, 9.95], [0.252, 5.694, 9.071], [4.373, 0.968, 6.012], [9.897, 6.681, 8.071], [2.63, 5.498, 6.128], [8.006, 6.616, 10.575], [3.447, 0.871, 9.013], [6.178, 0.046, 12.498], [1.085, 9.61, 10.001], [6.254, 2.826, 12.041], [9.993, 6.461, 12.362], [7.42, 2.819, 6.832], [1.883, 1.278, 8.83], [4.312, 4.798, 13.581], [0.444, 3.66, 6.022], [4.423, 2.023, 8.448], [1.805, 4.212, 6.753], [0.62, 0.262, 8.829], [0.246, 8.087, 14.228], [3.784, 10.035, 8.151], [9.432, 7.019, 6.53], [6.34, 7.835, 6.998], [10.433, 5.63, 16.888], [9.906, 4.884, 10.168], [6.605, 7.236, 10.079], [1.937, 6.057, 13.405], [8.34, 2.939, 5.423], [7.462, 1.465, 7.765], [2.067, 3.576, 15.571], [3.876, 0.693, 10.559], [7.834, 2.973, 11.712], [9.052, 5.648, 11.324], [2.925, 4.892, 12.783], [3.541, 6.37, 7.176], [8.438, 3.956, 7.508], [7.339, 0.203, 10.122], [2.795, 9.296, 5.854], [9.238, 1.61, 14.028], [5.598, 9.187, 6.434], [8.542, 9.19, 12.047], [0.24, 7.899, 5.987], [1.74, 8.153, 10.41], [7.812, 3.125, 21.558], [1.335, 5.953, 18.955], [10.376, 7.32, 18.445], [7.505, 4.405, 16.279], [7.812, 10.126, 21.559], [3.974, 1.371, 22.056], [0.296, 3.466, 18.455], [1.308, 6.62, 23.151], [7.856, 1.373, 23.516], [10.34, 6.622, 21.757], [10.339, 3.122, 21.759], [5.596, 0.23, 18.81], [2.603, 4.871, 23.527], [1.308, 3.12, 23.151], [6.58, 8.858, 18.864], [4.006, 1.01, 19.926], [3.867, 10.387, 17.628], [7.855, 4.872, 23.514], [6.563, 3.119, 23.145], [3.886, 8.562, 19.977], [9.226, 4.871, 22.043], [10.128, 1.449, 18.207], [3.135, 6.831, 19.105], [4.728, 3.988, 18.53], [0.162, 1.37, 23.571], [10.11, 8.748, 16.944], [7.765, 9.079, 15.323], [5.416, 1.37, 23.577], [3.43, 5.472, 17.506], [1.064, 1.055, 19.619], [1.309, 10.119, 23.151], [0.162, 4.872, 23.573], [2.562, 6.624, 21.569], [8.811, 5.352, 19.518], [8.926, 4.58, 17.685], [8.22, 7.092, 17.65], [6.754, 2.486, 16.541], [10.338, 10.12, 21.76], [0.693, 0.896, 16.71], [3.745, 4.997, 19.996], [5.086, 10.12, 21.764], [6.562, 6.619, 23.144], [2.603, 1.374, 23.528], [5.415, 8.369, 23.576], [1.664, 4.551, 17.321], [9.226, 1.371, 22.044], [6.579, 0.308, 17.028], [2.561, 3.125, 21.568], [7.813, 6.624, 21.558], [7.347, 6.908, 19.49], [4.055, 7.814, 17.413], [2.603, 8.373, 23.525], [3.975, 8.37, 22.054], [9.206, 8.06, 19.871], [8.012, 9.193, 17.319], [5.416, 4.87, 23.576], [7.855, 8.372, 23.513], [5.253, 1.722, 15.018], [2.512, 10.13, 19.504], [0.651, 9.778, 15.612], [0.161, 8.369, 23.573], [5.087, 3.12, 21.764], [2.476, 9.125, 15.686], [6.563, 10.119, 23.146], [9.226, 8.37, 22.043], [2.905, 2.997, 18.133], [6.028, 5.613, 18.724], [5.924, 2.263, 18.55], [5.087, 6.619, 21.762], [3.974, 4.87, 22.055], [2.561, 10.126, 21.569], [1.564, 8.466, 18.826], [5.046, 3.664, 16.55], [1.795, 2.9, 19.788], [8.536, 2.589, 17.665], [8.832, 0.054, 18.526], [10.415, 2.7, 14.315], [5.606, 6.23, 15.933], [3.546, 9.977, 13.064], [4.944, 9.204, 15.289], [9.928, 0.14, 14.184], [5.619, 1.31, 10.998], [6.4, 0.016, 14.914], [3.558, 2.208, 16.154], [8.968, 8.892, 13.836], [2.098, 3.477, 12.93], [7.921, 1.677, 14.955], [5.302, 3.157, 13.71]]}, "structure_after_r2SCAN": {"cell_angstrom": [10.5, 10.5, 29.0], "elements": "O O O O O O Si O Si Si Si O O O O O Si Si Si O O O O O O Si Si Si O O O Si O O O O Si O O O O Si O O O O Si Si O O Si Si O O Si O O O O O Si Si Si Si O O O Si O O O Si O O Hf O O Hf O Hf O O O Hf O Hf O O O O Hf O Hf Hf Hf Hf O O O O O O Hf O O O Hf O Hf O O O O Hf O O Hf Hf O O O Hf O O Hf O Hf O O O Hf Hf O O O Hf Hf O O O O Hf O O O Mg O O O Ba Ba O O Mg Mg Mg Mg O O Mg", "tags": "1011100110110100010100100110001000010111100100001000111100111110010101012111221222212211122121112112112221111211222212122112211221112212211122211111111111111111", "positions_angstrom": [[8.922, 1.981, 12.369], [5.072, 6.774, 6.721], [3.115, 5.2, 11.071], [8.271, 4.53, 12.096], [1.693, 8.107, 11.982], [7.881, 7.636, 6.384], [1.552, 8.604, 6.726], [6.238, 8.497, 11.044], [3.881, 6.091, 9.975], [4.148, 9.952, 6.559], [7.271, 9.714, 11.461], [5.472, 6.135, 10.253], [2.979, 3.093, 6.628], [2.201, 0.982, 14.09], [3.766, 5.393, 8.451], [9.77, 1.144, 8.816], [4.413, 2.364, 6.86], [4.186, 9.273, 16.102], [8.202, 1.289, 9.22], [7.832, 2.595, 10.141], [1.189, 4.68, 8.21], [5.832, 3.13, 6.552], [3.345, 7.678, 10.074], [2.469, 7.542, 7.591], [9.342, 5.638, 5.663], [0.863, 7.109, 13.01], [1.782, 2.547, 14.081], [9.357, 4.074, 6.109], [6.7, 7.83, 8.575], [0.802, 9.751, 7.59], [1.0, 6.833, 9.896], [0.252, 5.694, 9.071], [4.373, 0.968, 6.012], [9.897, 6.681, 8.071], [2.63, 5.498, 6.128], [8.034, 6.64, 10.535], [3.447, 0.871, 9.013], [6.342, 0.143, 12.405], [1.107, 9.602, 9.99], [6.294, 2.897, 12.216], [10.006, 6.495, 12.332], [7.42, 2.819, 6.832], [1.883, 1.278, 8.83], [4.392, 5.007, 13.415], [0.444, 3.66, 6.022], [4.423, 2.023, 8.448], [1.805, 4.212, 6.753], [0.62, 0.262, 8.829], [0.412, 8.124, 14.142], [3.784, 10.035, 8.151], [9.432, 7.019, 6.53], [6.34, 7.835, 6.998], [10.759, 5.948, 16.432], [9.915, 4.886, 10.165], [6.62, 7.256, 10.088], [1.889, 5.906, 13.365], [8.34, 2.939, 5.423], [7.462, 1.465, 7.765], [2.436, 3.34, 15.345], [3.935, 0.713, 10.538], [7.832, 3.014, 11.754], [9.066, 5.678, 11.31], [2.992, 4.879, 12.687], [3.541, 6.37, 7.176], [8.438, 3.956, 7.508], [7.458, 0.092, 10.019], [2.795, 9.296, 5.854], [9.444, 1.65, 13.882], [5.598, 9.187, 6.434], [8.63, 9.177, 11.996], [0.24, 7.899, 5.987], [1.771, 8.141, 10.362], [8.143, 3.62, 20.992], [1.746, 6.122, 18.511], [10.699, 7.481, 18.062], [7.919, 4.498, 15.71], [8.142, 10.622, 20.992], [4.304, 1.867, 21.489], [0.543, 3.812, 17.786], [1.639, 7.116, 22.584], [8.186, 1.869, 22.949], [10.671, 7.118, 21.19], [10.67, 3.618, 21.192], [5.705, 0.257, 18.544], [2.933, 5.366, 22.96], [1.639, 3.616, 22.584], [6.886, 8.966, 18.604], [4.136, 1.369, 19.362], [4.055, 10.65, 17.098], [8.186, 5.368, 22.947], [6.893, 3.615, 22.578], [4.226, 9.154, 19.387], [9.556, 5.367, 21.476], [10.477, 1.792, 17.748], [3.457, 7.244, 18.612], [5.047, 4.319, 18.031], [0.493, 1.866, 23.005], [10.394, 8.958, 16.619], [7.871, 9.123, 15.162], [5.746, 1.865, 23.01], [3.757, 5.848, 16.954], [1.179, 1.621, 19.318], [1.639, 10.615, 22.585], [0.492, 5.367, 23.006], [2.892, 7.12, 21.003], [9.398, 5.762, 19.126], [9.164, 4.891, 17.23], [8.528, 7.219, 17.187], [7.044, 2.651, 16.317], [10.669, 10.616, 21.193], [1.417, 0.782, 16.778], [4.33, 5.595, 19.446], [5.417, 10.616, 21.197], [6.893, 7.115, 22.578], [2.934, 1.87, 22.961], [5.746, 8.865, 23.01], [2.015, 4.888, 16.76], [9.556, 1.867, 21.477], [6.832, 0.403, 16.869], [2.891, 3.621, 21.001], [8.144, 7.12, 20.991], [7.672, 7.095, 19.022], [4.64, 8.117, 17.098], [2.934, 8.868, 22.958], [4.305, 8.866, 21.487], [9.436, 8.464, 19.264], [8.346, 9.409, 17.119], [5.746, 5.366, 23.009], [8.185, 8.868, 22.946], [5.433, 1.786, 14.981], [2.587, 10.624, 18.917], [1.061, 9.924, 15.331], [0.492, 8.865, 23.006], [5.417, 3.616, 21.197], [2.757, 8.955, 15.397], [6.893, 10.615, 22.579], [9.557, 8.866, 21.476], [3.166, 3.446, 17.852], [6.746, 5.525, 18.168], [5.979, 2.455, 18.099], [5.418, 7.115, 21.195], [4.304, 5.366, 21.488], [2.891, 10.622, 21.002], [1.865, 8.713, 18.491], [5.42, 3.998, 16.066], [1.836, 3.514, 19.365], [8.733, 2.912, 17.504], [9.238, 0.398, 18.066], [10.648, 2.701, 14.234], [6.195, 6.57, 15.494], [3.766, 9.733, 12.761], [5.161, 9.356, 14.84], [10.093, 0.18, 14.059], [5.628, 1.457, 11.086], [6.61, 0.163, 14.709], [3.873, 2.145, 16.273], [9.16, 8.94, 13.782], [2.358, 3.361, 12.769], [8.158, 1.689, 14.83], [5.36, 3.436, 13.957]]}, "run_times": ["melt and quench of 2 cells with the learned potential PET-MAD, 64 runs (160 atoms): 1,922 to 4,741 s each on 4 vCPUs (AMD EPYC, Intel Xeon).", "r²SCAN relaxation, 128 runs (160 atoms): 96 to 1,049 s each on 16 vCPUs (AMD EPYC, Intel Xeon).", "HSE06 single point, 4 runs (160 atoms): 416 to 700 s each on 16 vCPUs (AMD EPYC, Intel Xeon)."]}